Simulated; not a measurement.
{"formula": "C4H5O3F3", "space_group": "P-1", "property": "relaxed structure and formation energy", "method": {"name": "r²SCAN+rVV10", "program": "dft", "known_error": "On molecular and organic crystals with hydrogen in our tests, none with a Hubbard U, it put 14 formation energies 0.1 eV per atom below their measured enthalpies, and made volumes 5% too small, on average. Its competing phases and elements may have used any of our builds. Put on one zero, their energies agreed within 0.13 meV per atom in nine of ten, but about one magnetic run in fifty ended in another state."}, "notes": ["The hull is built from a list of measured and predicted phases of these elements, in the same method. Most of those were relaxed by a learned potential and then loosely by DFT, which in a few left the potential's cell as it was.", "The formation energy leaves out zero-point energy, which matters with so much hydrogen.", "The cohesive energy is relative to free atoms, and not to free molecules.", "An organic compound can lie far above the hull and still keep, since its bonds change only over high barriers.", "A label such as C1 counts that element's sites, in the structure's order.", "The formation energy is relative to graphite, H₂ molecules, O₂ molecules and F₂ molecules.", "Another structure of this formula may hold other molecules, as an isomer does, and then isn't a form of the same compound.", "In a crystal of molecules, the gap in r²SCAN+rVV10 was typically 35 to 45% narrower than by G₀W₀ in our tests."], "structure": {"cell": {"a": 5.794, "b": 5.874, "c": 9.326, "alpha": 95.69, "beta": 92.08, "gamma": 116.98}, "sites": [["C", "2i", 0.0562, 0.1794, 0.3593], ["C", "2i", 0.165, 0.7206, 0.8405], ["C", "2i", 0.2112, 0.8824, 0.714], ["C", "2i", 0.374, 0.1666, 0.7684], ["H", "2i", 0.2371, 0.6325, 0.5635], ["H", "2i", 0.278, 0.2291, 0.8497], ["H", "2i", 0.3544, 0.1265, 0.3317], ["H", "2i", 0.4004, 0.2769, 0.6777], ["H", "2i", 0.4375, 0.8014, 0.1845], ["O", "2i", 0.1428, 0.3172, 0.4747], ["O", "2i", 0.1755, 0.0727, 0.2844], ["O", "2i", 0.3482, 0.805, 0.6151], ["F", "2i", 0.0159, 0.4692, 0.7919], ["F", "2i", 0.0476, 0.7865, 0.9456], ["F", "2i", 0.3911, 0.745, 0.8997]], "relaxed_in": "r²SCAN+rVV10", "before_relaxation": {"source": "a measured one from the Crystallography Open Database", "space_group": "P-1", "cell": {"a": 5.863, "b": 5.987, "c": 9.609, "alpha": 94.58, "beta": 91.89, "gamma": 116.7}, "sites": [["C", "2i", 0.0574, 0.189, 0.3577], ["C", "2i", 0.1604, 0.7229, 0.8419], ["C", "2i", 0.2054, 0.874, 0.715], ["C", "2i", 0.3644, 0.1531, 0.7596], ["H", "2i", 0.25, 0.663, 0.575], ["H", "2i", 0.2753, 0.2093, 0.8278], ["H", "2i", 0.325, 0.133, 0.324], ["H", "2i", 0.389, 0.2464, 0.6775], ["H", "2i", 0.4686, 0.8161, 0.1977], ["O", "2i", 0.1392, 0.325, 0.4656], ["O", "2i", 0.1754, 0.0806, 0.2885], ["O", "2i", 0.3426, 0.7937, 0.6224], ["F", "2i", 0.0128, 0.4774, 0.8027], ["F", "2i", 0.0477, 0.7949, 0.941], ["F", "2i", 0.3812, 0.7459, 0.9]]}}, "values": {"formation_energy_eV_per_atom": -0.995, "energy_above_hull_meV_per_atom": 188, "cohesive_energy_eV_per_atom": 4.58, "band_gap_eV": 5.43, "gap_is_direct": false, "least_direct_gap_eV": 5.52, "density_g_per_cm3": 1.87, "volume_Å3_per_atom": 9.34, "magnetic_order": "none", "dimensions_of_bonding": 0, "is_polar": false, "nearest_neighbours_Å": {"H–O": 0.98, "C–H": 1.09, "C–O": 1.22, "C–F": 1.34}, "neighbours": {"C1": "2 O at 1.22 and 1.30 Å (125° apart) and 1 C at 1.54 Å", "C2": "3 F (2 at 1.34 and 1 at 1.35 Å) and 1 C at 1.54 Å", "C3": "1 O at 1.41 Å and 3 C (1 at 1.52 and 2 at 1.54 Å)", "C4": "3 H at 1.09 Å and 1 C at 1.52 Å", "H1": "1 O at 0.98 Å, facing 1 O at 1.78 Å (O–H···O 160°)", "H2, H4 and H5": "1 C at 1.09 Å", "H3": "1 O at 1.01 Å, facing 1 O at 1.63 Å (O–H···O 171°)", "O1": "1 C at 1.22 Å", "O2 and O3": "1 H at 0.98 to 1.01 Å and 1 C at 1.30 to 1.41 Å", "F1, F2 and F3": "1 C at 1.34 to 1.35 Å"}, "lowest_mixture_of_other_formulas": [{"formula": "(H3O)(HF)3F", "space_group": "P-1", "share_of_atoms": 0.367, "formation_energy_eV_per_atom": -1.541, "structure_is_from": "the Materials Project"}, {"formula": "(H3O)(HF)F", "space_group": "P2_1/c", "share_of_atoms": 0.233, "formation_energy_eV_per_atom": -1.46, "structure_is_from": "the Materials Project"}, {"formula": "CO2", "space_group": "Pa-3", "share_of_atoms": 0.2, "formation_energy_eV_per_atom": -1.384, "structure_is_from": "the Materials Project"}, {"formula": "C", "share_of_atoms": 0.2}], "energy_above_that_mixture_meV_per_atom": 188}, "measured": ["Measured at 100 K: a = 5.863 Å, b = 5.987 Å, c = 9.609 Å, α = 94.58°, β = 91.89° and γ = 116.70° (Journal of the American Chemical Society, 2007; COD 4109972). The relaxed volume is 6.4% smaller. In the measured cell, the relaxed fractional coordinates put every atom but H within 0.12 Å of its measured place, and every H within 0.23 Å. A measured place of H is often rough, above all where it was found with X-rays, which hardly see H and put it too near the atom that it is bonded to.", "Measured: volume 9.98 Å³/atom (100 K, diffraction)."], "notes_on_the_results": {"notes": ["DFT reaches this structure both by itself and after a learned potential has taken the relaxation's first steps. No distortion of lower symmetry was looked for, except any that an order of spins or orbitals brings, so the crystal may be unstable against one.", "Its volume ends 6% smaller than in the measured structure from which it began. The calculation leaves out thermal and zero-point expansion.", "The strongest bonds, judged by their lengths, form separate C₄H₅O₃F₃ groups, and the shortest contact between those is H–O at 1.63 Å. Between atoms other than H it is O–O at 2.62 Å.", "Another structure of this formula, a measured one (COD 4109971) in space group C2, lies 2 meV per atom above the crystal, which counts as a tie, and its volume is about 2% larger.", "No moments survive from a start with parallel spins.", "The band gap is indirect, from the zone-boundary point k = (0.5, −0.5, 0.5) to a point near k = (0.05, −0.26, 0.4). The least direct gap lies at the zone-boundary point k = (0.5, −0.5, 0). Here k is in the reciprocal axes of the conventional cell."]}, "run_times": {"relaxation_and_ground_state": ["The learned potential PET-MAD, first guess at the structure, which DFT may not use (30 atoms): 21 s on 4 vCPUs (AMD EPYC).", "r²SCAN+rVV10 single point, 2 runs (30 atoms, 32 k-points, spin-polarised): 12 to 14 s each on 16 vCPUs (Intel Xeon).", "r²SCAN+rVV10 relaxation, 4 runs (30 atoms): from 18 s (24 k-points, 7 steps) to 25 s (24 k-points, 10 steps) on 16 vCPUs (Intel Xeon), summing to 86 s.", "r²SCAN+rVV10 single point with band energies, 3 runs (30 atoms, 40 k-points): from 11 s (bands at 45 k-points) to 15 s (bands at 145 k-points) on 16 vCPUs (Intel Xeon), summing to 39 s.", "Together these used 42 vCPU-minutes."]}}